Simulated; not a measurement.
{"formula": "Cu2SnS3", "space_group": "Cc", "property": "point defect", "of": {"defect": "Mg on Cu's site", "site": ["Cu", "4a", 0.0098, 0.2477, 0.4995]}, "method": {"name": "r²SCAN supercell at one k-point, searched from several starting structures in PBEsol, corrected for its size, and set against HSE06's band edges", "program": "VASP 6.6.1, with our DFT code for the band edges and the permittivity, and pydefect 0.10.1 for the correction", "known_error": "Twenty donors' levels were 0.15 eV from measured ones on average, but the seven deeper than 0.1 eV were 0.4 off and the worst 1.4; formation energies were 0.5 eV off for Schottky and Frenkel pairs, nearly all in halides, and a like calculation of neutral oxygen vacancies was 0.8 eV off; those tests had no host whose gap r²SCAN closes."}, "notes": ["The values leave out spin–orbit coupling.", "The remaining notes are on the crystal's structure and ground state.", "r²SCAN puts Cu's and Ag's filled d levels too high, so such a compound's gap is typically 0.6 to 1.1 eV too narrow, and can close."], "caution": "Some of these results are doubtful; see the notes after them.", "structure": {"cell": {"a": 6.642, "b": 11.502, "c": 6.665, "beta": 109.64}, "sites": [["Cu", "4a", 0, 0.0819, 0], ["Cu", "4a", 0.0098, 0.2477, 0.4995], ["Sn", "4a", 0.0211, 0.4072, 0.0168], ["S", "4a", 0.371, 0.0904, 0.1171], ["S", "4a", 0.3756, 0.2606, 0.6352], ["S", "4a", 0.4062, 0.4155, 0.1353]], "relaxed_in": "r²SCAN", "starting_structure": "a measured one from the Crystallography Open Database"}, "values": {"host_band_gap_eV": 0.57, "stable_charges": [1, 0], "further_charges_may_be_stable": true, "transition_levels": [{"charges": "+1/0", "above_valence_band_eV": null, "below_conduction_band_eV": null}], "formation_energy_with_fermi_level_at_valence_band_top_eV": {"+1": 0.17, "0": null}, "formation_energy_with_fermi_level_in_mid_gap_eV": 0.46, "growth_for_these_energies": {"favours_the_defect": "most", "chemical_potentials_from_elements_at_0_K_eV": {"Mg": -2.52, "Cu": 0.0}, "in_equilibrium_with": ["the phases into which the crystal would decompose, in its place", "solid SnS from the Materials Project", "solid MgS from the Materials Project"]}}, "ground_state": {"method": "r²SCAN", "program": "our DFT code", "energy_above_hull_meV_per_atom": 19, "magnetic_order": "none"}, "notes_on_the_results": {"notes": ["Charges from +1 to −1 were calculated, in a supercell of 48 atoms whose images lie 10.2 Å apart. There, at one mean-value k-point, away from Γ, VASP relaxed ten defect structures with PBEsol, and then, with r²SCAN, the best at each charge that the defect held. A relaxation stops, often at its first step in the second functional, once it is predicted to gain under 4 meV more in the first or 8 meV in the second, and that gain is counted. One that runs out of steps may have up to 50 meV left. The size correction (after Kumagai and Oba) uses a static permittivity of 13.9 to 14.7 by axis, from our DFT code's perturbation theory with r²SCAN. That functional gives this crystal next to no gap, so the permittivity is a rough one, from a coarse k-mesh that avoids the points of high symmetry. Of two sites it is on the one that is lowest at a charge of +1, by 0.00 eV in PBEsol. Its other charges were started only there, and on another site its levels may differ.", "Aligned by the mean electrostatic potential, HSE06's valence-band top lies 0.61 eV below r²SCAN's, and its conduction-band bottom 0.06 eV below r²SCAN's, whose gap is 0.02 eV with the supercell's settings. Since its bands meet or nearly do, r²SCAN's edges needn't be the same states as HSE06's, so whatever rests on them is rough. Unless it is said below, a deep level stays put while those edges move, so its depth changes by that edge's shift.", "The level (+1/0) isn't settled: at a charge of 0, not every starting structure settled in the search for a distortion that traps its electron. It isn't known whether the defect can turn negative.", "At a charge of +1, it has 4 S at 2.40 to 2.47 Å, where Cu had 4 S at 2.29 to 2.33 Å.", "These energies put the crystal 19 meV per atom above its competing phases of other formulas, which is within the functional's error, so it is taken as level with them, which narrows the chemical potentials' range or fixes them.", "These further numbers aren't settled. With a calculated band mass of 0.15 free-electron masses, a hydrogen-like model would bind the electron at a charge of 0 by under 0.01 eV.", "These numbers aren't settled, and are only for information. With the Fermi level at the valence-band top, the formation energy came out at 0.73 eV or less at a charge of 0. A bound isn't a run's energy, but that of the next charge with a weakly bound carrier added.", "With the Fermi level at the valence-band top, the formation energy is 2.33 eV at a charge of −1. By these runs that charge is never stable, and in a larger cell the defect may not keep it.", "With so narrow a gap in r²SCAN the bands are far from parabolic, so the band mass is rough, and so is a shallow level's depth. Only the nearest neighbours are listed, so longer bonds may be left out."]}, "run_times": {"this_property": ["Our DFT code, r²SCAN single point, 2 runs (12 atoms): 12 s (36 k-points) and 23 s (180 k-points) on 4 vCPUs (AMD EPYC).", "Our DFT code, HSE06 single point with band energies, 2 runs (12 atoms, 4×4×4 k-mesh): 2.0 min (bands at 4 k-points) and 2.3 min (bands at 5 k-points) on 16 vCPUs (AMD EPYC).", "Our DFT code, HSE06 single point (12 atoms, 4×4×4 k-mesh): 76 s on 16 vCPUs (AMD EPYC).", "Our DFT code, r²SCAN single point with band energies (12 atoms, 84 k-points, bands at 4 k-points): 12 s on 4 vCPUs (AMD EPYC).", "Our DFT code, r²SCAN DFPT permittivity and Born charges with their ground state (12 atoms, 36 k-points): 3.0 min on 16 vCPUs (AMD EPYC).", "Our DFT code, r²SCAN DFPT Γ-point phonons with their ground state (12 atoms, 36 k-points): 22 min on 16 vCPUs (AMD EPYC).", "pydefect, finite-size charge corrections, 12 runs: 2 to 3 s each on 4 vCPUs (AMD EPYC), summing to 27 s.", "Its runs, timed or not, include those on the perfect crystal, and any on an element, but not those behind its hull of competing phases."]}}